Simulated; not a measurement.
{"formula": "Ca3Te2Se", "space_group": "Immm", "property": "dielectric response", "method": {"name": "r²SCAN perturbation theory for the field, and r²SCAN+rVV10 finite displacements for the vibrations, at 0 K", "program": "dft", "known_error": "In our tests against measurements, in r²SCAN, electronic permittivities of main-group and closed-shell compounds were typically 4% too high (65 crystals), and static ones under 20 were 4% off (85, mostly measured at room temperature)."}, "notes": ["The indices and the reflectance, at normal incidence, hold well below the gap and above the vibrations, and the polarisability is by Clausius and Mossotti's relation. A single permittivity is a mean over directions, and the single index and the reflectance follow from the mean electronic permittivity. The principal indices are listed lowest first, and the birefringence is their spread.", "Tensors have x along a and y in the plane of a and b, and a Born tensor is that of the atom at its site's listed position, with a row for each direction of the field. An element's sites are numbered in the structure's order.", "The listed frequencies are harmonic, at Γ and transverse, with each degenerate set given once. Stability away from Γ wasn't calculated.", "The values leave out spin–orbit coupling.", "The remaining notes are on the crystal's structure and ground state.", "The gap in r²SCAN+rVV10 is typically 20 to 30% too narrow, by our tests.", "With spin–orbit coupling a gap in r²SCAN+rVV10 is usually too narrow, so it needn't be nearer the real one than the gap without."], "values": {"static_permittivity": 11.7, "electronic_permittivity": 5.69, "ionic_permittivity": 6.0, "refractive_index": 2.39, "principal_refractive_indices": [2.383, 2.385, 2.389], "birefringence": 0.005, "reflectance_below_the_gap": 0.167, "electronic_polarisability_Å3_per_formula_unit": 26.1, "static_permittivity_tensor": [[11.2, 0, 0], [0, 12.6, 0], [0, 0, 11.2]], "electronic_permittivity_tensor": [[5.71, 0, 0], [0, 5.68, 0], [0, 0, 5.69]], "born_charges_e": [{"site": "Ca1", "mean": 2.34, "tensor": [[2.38, 0, 0], [0, 2.2, 0], [0, 0, 2.44]]}, {"site": "Ca2", "mean": 2.36, "tensor": [[2.33, 0, 0], [0, 2.4, 0], [0, 0, 2.34]]}, {"site": "Te", "mean": -2.27, "tensor": [[-2.25, 0, 0], [0, -2.27, 0], [0, 0, -2.3]]}, {"site": "Se", "mean": -2.51, "tensor": [[-2.54, 0, 0], [0, -2.47, 0], [0, 0, -2.51]]}], "infrared_active_frequencies_cm-1": [98, 100, 122, 123, 159, 168, 178, 193, 200], "permittivity_that_each_adds": [0.04, 0.06, 1.48, 0.06, 0.79, 1.58, 1.0, 0.8, 0.2], "other_optical_frequencies_cm-1": [78, 86, 110, 144, 193, 195], "highest_polar_longitudinal_frequency_cm-1": 242}, "structure": {"cell": {"a": 4.372, "b": 6.224, "c": 13.181}, "sites": [["Ca", "2a", 0, 0, 0], ["Ca", "4i", 0, 0, 0.345], ["Te", "4j", 0.5, 0, 0.1692], ["Se", "2d", 0.5, 0, 0.5]], "relaxed_in": "r²SCAN+rVV10", "starting_structure": "a calculated one from the Alexandria database"}, "ground_state": {"method": "r²SCAN+rVV10", "program": "dft", "energy_above_hull_meV_per_atom": 23, "magnetic_order": "none"}, "notes_on_the_results": {"notes": ["Of the 6.00 that the ions add to the mean permittivity, 1.58 comes from the vibration at 168 cm⁻¹ (kinetic energy 67% Ca and 27% Se), 1.48 from that at 122 cm⁻¹ (61% Ca and 39% Se) and 1.00 from that at 178 cm⁻¹ (84% Ca and 14% Te). The polar vibrations' mean frequency, weighted by what each adds and taken over inverse squares, is 153 cm⁻¹.", "The lowest optical vibration's kinetic energy is 79% Te and 21% Ca, and the highest one's 94% Ca.", "The structure's symmetry forbids piezoelectricity."]}, "run_times": {"this_property": ["r²SCAN+rVV10 finite-difference Γ-point phonons with their ground state (6 atoms, 72 k-points): 26 s on 16 vCPUs (AMD EPYC).", "r²SCAN DFPT permittivity and Born charges with their ground state (6 atoms, 72 k-points, further k-points of its own for the field's response): 56 s on 4 vCPUs (AMD EPYC).", "Together these used 11 vCPU-minutes."]}}